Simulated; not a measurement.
{"formula": "LaTiO2N", "space_group": "Imma", "property": "Bader charges", "method": {"name": "r²SCAN, with Bader's analysis of the density", "program": "our DFT code", "known_error": "In our tests on over 100 crystals, our DFT code's and VASP's mean charges of an element differed by 0.01 e in the median, and by about 0.3 e at most, in perchlorates, where our DFT code's match a calculation with all the electrons."}, "notes": ["A Bader charge is not an oxidation state: in a salt it's usually smaller, and in an alloy it also counts how the atoms share the space.", "Our own script averages the atoms' charges, and gives any maximum of the density on a bond between two like atoms of a non-metal or metalloid to those atoms.", "The remaining notes are on the crystal's structure and ground state.", "The gap in r²SCAN is typically 20 to 30% too narrow, by our tests."], "structure": {"cell": {"a": 5.519, "b": 7.952, "c": 5.571}, "sites": [["La", "4e", 0, 0.25, 0.4988], ["Ti", "4a", 0, 0, 0], ["O", "8g", 0.25, 0.0335, 0.25], ["N", "4e", 0, 0.25, 0.9359]], "relaxed_in": "r²SCAN", "starting_structure": "a calculated one from the Materials Project"}, "values": {"mean_charges_e": {"La": 2.06, "Ti": 2.22, "O": -1.33, "N": -1.62}, "mean_basin_volumes_Å3": {"La": 17.7, "Ti": 6.9, "O": 11.7, "N": 13.2}}, "ground_state": {"method": "r²SCAN", "program": "our DFT code", "energy_above_hull_meV_per_atom": 51, "magnetic_order": "none"}, "notes_on_the_results": {"notes": ["The remaining notes are on the crystal's structure and ground state.", "The crystal lies 51 meV per atom above another structure of this formula, one from the Materials Project in space group I2_12_12_1."]}, "run_times": {"this_property": ["Our DFT code, r²SCAN single point with Bader charges (10 atoms, 300 k-points): 10 s on 4 vCPUs (AMD EPYC)."]}}